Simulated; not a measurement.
{"formula": "La2IBr5", "space_group": "Pm", "property": "effective masses", "method": {"name": "r²SCAN+rVV10 without spin–orbit coupling or phonons, as the bare bands' conductivity masses, averaged over each edge's carriers at 300 K", "program": "The DFT code and BoltzTraP2 26.3.1"}, "notes": ["A carrier's mass is the harmonic mean over directions.", "The distance to the next band is the least at one k-point, among the states within 0.1 eV of the edge.", "A density-of-states mass gives the effective density of states at 300 K, and can lie under the conductivity mass where a band isn't parabolic.", "Spin–orbit coupling on its heavy atoms can change the masses markedly.", "Values are capped at 50 mₑ. A heavier mass is only rough, and the interpolation's noise can make it far too light.", "Coordinates of k are in the reciprocal axes of the conventional cell.", "The remaining notes are on the crystal's structure and ground state.", "The gap of a halide in r²SCAN+rVV10 is typically 25 to 35% too narrow, by our tests.", "With spin–orbit coupling a gap in r²SCAN+rVV10 is usually too narrow, so it needn't be nearer the real one than the gap without."], "caution": "Some of these results are doubtful; see the notes after them.", "values": {"electron_mass_mₑ": 30, "electron_masses_by_direction_mₑ": {"at 5° from [101]": 23, "at 7° from [10−1]": 23, "along b": "over 50"}, "electron_density_of_states_mass_mₑ": 14, "effective_density_of_conduction_states_at_300_K_per_cm3": 1.3e+21, "conduction_bottom_at": "Γ", "distance_to_the_next_conduction_band_eV": 0.0, "hole_mass_mₑ": 1.7, "hole_masses_by_direction_mₑ": {"at 2° from [101]": 1.0, "along b": 1.4, "along [10−1]": 7.8}, "hole_density_of_states_mass_mₑ": 1.9, "effective_density_of_valence_states_at_300_K_per_cm3": 6.5e+19, "valence_top_at": "Γ", "distance_to_the_next_valence_band_eV": 0.08}, "structure": {"cell": {"a": 7.907, "b": 4.53, "c": 8.144, "beta": 117.8}, "sites": [["La", "1a", 0, 0, 0], ["La", "1b", 0.3386, 0.5, 0.6675], ["I", "1a", 0.4027, 0, 0.4077], ["Br", "1a", 0.0589, 0, 0.63], ["Br", "1a", 0.5784, 0, 0.9418], ["Br", "1b", 0.2743, 0.5, 0.0156], ["Br", "1b", 0.7682, 0.5, 0.7352], ["Br", "1b", 0.9709, 0.5, 0.2485]], "relaxed_in": "r²SCAN+rVV10", "starting_structure": "a calculated one from the Open Quantum Materials Database"}, "ground_state": {"method": "r²SCAN+rVV10", "program": "dft", "energy_above_hull_meV_per_atom": 8, "magnetic_order": "none"}, "notes_on_the_results": {"notes": ["Electrons, whose edge lies at Γ: 22.6 mₑ at 5° from [101], 23.2 at 7° from [10−1] and 77 along b, with a harmonic mean of 29.9. Their density-of-states mass, with all bands and valleys, is 14.2 mₑ. At the edge's own wavevector, the next band lies 0.11 eV higher. Among the states within 0.1 eV of the edge, that vertical distance falls to zero.", "With spin–orbit coupling the conduction bottom is at a point near k = (0, 0.33, 0), so the electrons' masses may differ from these."], "on_the_method": {"known_error": "We have no test on bands as narrow as its electrons', whose masses depend strongly on the functional, and whose real carriers often hop as small polarons, while in our tests the holes' masses of nine semiconductors were 13% off HSE06's."}}, "run_times": {"this_property": ["r²SCAN+rVV10 single point with band energies, 5 runs (8 atoms, 45 k-points): from 8 s (bands at 63 k-points) to 21 s (bands at 320 k-points) on 16 vCPUs (AMD EPYC), summing to 80 s.", "r²SCAN+rVV10 single point with band energies (8 atoms, 45 k-points, bands at 19 k-points): 12 s on 4 vCPUs (AMD EPYC).", "BoltzTraP2, band interpolation and Boltzmann transport (8 atoms, 15 bands, 607 irreducible k-points): 43 s on 4 vCPUs (AMD EPYC).", "Together these used 25 vCPU-minutes."]}}